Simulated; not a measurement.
{"formula": "Mn5Ti(PO4)6", "space_group": "P1", "property": "band gap", "method": {"name": "HSE06, without phonons or spin–orbit coupling", "program": "dft", "known_error": "In our tests on 44 magnetic insulators of 3d metals, HSE06 missed the measured gap, mostly an edge of absorption, by 0.7 eV on average, and was usually too wide."}, "notes": ["The least direct gap is taken within one spin.", "Coordinates of k are in the reciprocal axes of the conventional cell.", "The remaining notes are on the crystal's structure and ground state.", "r²SCAN+U can choose the wrong magnetic order, or give one to a crystal that really has none.", "With a U, an order of the d orbitals can distort a crystal far more than it really does."], "caution": "The crystal's structure or ground state is in some doubt; see the notes after the results.", "structure": {"cell": {"a": 8.373, "b": 8.446, "c": 8.545, "alpha": 119.58, "beta": 118.69, "gamma": 90}, "sites": [["Mn", "1a", 0, 0, 0], ["Mn", "1a", 0.0652, 0.3504, 0.7041], ["Mn", "1a", 0.4298, 0.1433, 0.2924], ["Mn", "1a", 0.4994, 0.4967, 0.994], ["Mn", "1a", 0.5687, 0.8532, 0.7124], ["Ti", "1a", 0.9336, 0.6379, 0.2864], ["P", "1a", 0.241, 0.7403, 0.78], ["P", "1a", 0.2524, 0.0391, 0.5031], ["P", "1a", 0.267, 0.4626, 0.2202], ["P", "1a", 0.7413, 0.2386, 0.1962], ["P", "1a", 0.7455, 0.9572, 0.4983], ["P", "1a", 0.7487, 0.5419, 0.7929], ["O", "1a", 0.0711, 0.667, 0.5518], ["O", "1a", 0.0732, 0.8801, 0.3917], ["O", "1a", 0.0784, 0.5039, 0.1877], ["O", "1a", 0.2073, 0.8984, 0.9403], ["O", "1a", 0.2361, 0.0475, 0.32], ["O", "1a", 0.2424, 0.268, 0.1962], ["O", "1a", 0.2584, 0.5739, 0.811], ["O", "1a", 0.2614, 0.2327, 0.6757], ["O", "1a", 0.2918, 0.4455, 0.0486], ["O", "1a", 0.4306, 0.8069, 0.8115], ["O", "1a", 0.4346, 0.0013, 0.6258], ["O", "1a", 0.4389, 0.6224, 0.4413], ["O", "1a", 0.5571, 0.1875, 0.1779], ["O", "1a", 0.5636, 0.9874, 0.3662], ["O", "1a", 0.5684, 0.3861, 0.5947], ["O", "1a", 0.7346, 0.4059, 0.1647], ["O", "1a", 0.7429, 0.7611, 0.3341], ["O", "1a", 0.7478, 0.577, 0.9894], ["O", "1a", 0.7499, 0.0717, 0.007], ["O", "1a", 0.7535, 0.94, 0.6754], ["O", "1a", 0.76, 0.7385, 0.8157], ["O", "1a", 0.9229, 0.2851, 0.3974], ["O", "1a", 0.9279, 0.1181, 0.6262], ["O", "1a", 0.9342, 0.5078, 0.813]], "relaxed_in": "r²SCAN+U (U = 1.7 eV on Mn and 1.4 eV on Ti)", "starting_structure": "a calculated one from the Materials Project"}, "values": {"band_gap_eV": 1.92, "gap_type": "indirect", "valence_top_at": "zone-boundary point k = (0.5, 0, 0)", "conduction_bottom_at": "zone-boundary point k = (0, 0, 0.5)", "least_direct_gap_eV": 1.99, "least_direct_gap_at": "zone-boundary point k = (0, 0, 0.5)", "sizes_of_the_largest_moments_within_atomic_spheres_μB": {"Mn": 4.24}}, "ground_state": {"method": "r²SCAN+U", "program": "dft", "energy_above_hull_meV_per_atom": 37, "band_gap_eV": 0.72, "magnetic_order": "ferrimagnetic"}, "notes_on_the_results": {"notes": ["Both edges belong to the majority spin.", "The remaining notes are on the crystal's structure and ground state.", "The crystal's relaxation began in space group R3 with 36 atoms in the primitive cell, and didn't keep that symmetry."]}, "run_times": {"this_property": ["HSE06 single point with band energies (36 atoms, 3×3×3 k-mesh, bands at 9 k-points, spin-polarised): 2.0 min on 32 vCPUs (AMD EPYC)."]}}